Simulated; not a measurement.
{"formula": "CrCoP2", "space_group": "Pmn2_1", "property": "electric field gradients and quadrupole couplings", "method": {"name": "r²SCAN", "program": "dft", "known_error": "In our tests on 74 crystals, none a known magnet or with a U, 83 quadrupole couplings lay typically 10% from the measured ones, but small ones can be far off, and in four salts with nearly degenerate d orbitals Fe's Mössbauer splittings were mostly 1.6 to 3 times too large."}, "notes": ["The gradients are for atoms at rest. Vzz is the tensor's principal value of largest size. A coupling is the size of eQVzz/h, for the isotope's tabulated quadrupole moment Q (Stone, IAEA, INDC(NDS)-0833, 2021). A site's number counts its element's sites in the structure's order.", "The gradients are those of the magnetic state, whose order, uneven filling of the orbitals or slight distortion can give a site a gradient or an asymmetry that the structure's symmetry forbids. Where it makes a site's atoms differ, the largest is given. An NQR line leaves out the hyperfine field of that order, which would split it.", "The remaining notes are on the crystal's structure and ground state.", "r²SCAN puts the magnetic metals Cr, Fe and Co too low in energy beside many of their compounds, so one that has been made can seem unstable, most of all where that element is among its competing phases.", "r²SCAN can give a metal moments that are too large, or that the real one lacks, and can choose the wrong order."], "caution": "Some of these results are doubtful; see the notes after them.", "values": {"sites": {"Cr": {"Vzz_1e21_V_per_m2": -2.5, "asymmetry": 0.69, "isotope": "53Cr", "quadrupole_coupling_size_MHz": 9.07, "highest_NQR_line_MHz": 4.88}, "Co": {"Vzz_1e21_V_per_m2": 0.4, "asymmetry": 0.72, "Vzz_axis": "along a", "isotope": "59Co", "quadrupole_coupling_size_MHz": 4.09, "highest_NQR_line_MHz": 0.828}, "P1": {"Vzz_1e21_V_per_m2": -1.87, "asymmetry": 0.55}, "P2": {"Vzz_1e21_V_per_m2": 7.46, "asymmetry": 0.97}}}, "structure": {"cell": {"a": 3.321, "b": 5.146, "c": 5.78}, "sites": [["Cr", "2a", 0, 0.2431, 0], ["Co", "2a", 0, 0.751, 0.0967], ["P", "2a", 0, 0.0684, 0.3776], ["P", "2a", 0, 0.5487, 0.7211]], "relaxed_in": "r²SCAN", "starting_structure": "a calculated one from the Open Quantum Materials Database"}, "ground_state": {"method": "r²SCAN", "program": "dft", "energy_above_hull_meV_per_atom": 47, "magnetic_order": "ferromagnetic", "kind_of_order_is_decided_in_this_method": false}, "notes_on_the_results": {"notes": ["By Löwdin's projections, Co's d orbitals hold 7.97 electrons, and dxy + dx²−y² − (dxz + dyz)/2 − dz² is −0.06, with z along the axis of Vzz. These counts move charge from anions to cations, so they compare only between sites with like neighbours, and to about 0.03 electron. A positive imbalance makes Vzz more positive, but uneven p orbitals, which aren't counted, often outweigh it.", "At Cr, P1 and P2, a coarser mesh of k-points may change the gradient by up to a quarter, or by 0.04 × 10²¹ V/m² where it is small.", "Where the asymmetry is near 1, Vzz's sign and axis say little.", "The remaining notes are on the crystal's structure and ground state.", "Another structure of this formula, one built by analogy with a form of MnCoP₂, in space group Pmc2_1, lies 14 meV per atom below the crystal.", "The magnetic order is undecided, since the lowest states are too close to rank with confidence."]}, "run_times": {"this_property": ["r²SCAN single point with electric field gradients, 2 runs (8 atoms, spin-polarised): 44 s (1,872 k-points) and 3.0 min (3,960 k-points) on 16 vCPUs.", "r²SCAN single point (8 atoms, 840 k-points, spin-polarised): 24 s on 16 vCPUs (AMD EPYC).", "Together these used 67 vCPU-minutes."]}}